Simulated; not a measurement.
{"formula": "In2Sb2O5Cl2", "space_group": "P-1", "property": "Mössbauer parameters", "of": {"nucleus": "121Sb"}, "method": {"name": "r²SCAN+rVV10", "program": "dft", "known_error": "In our tests its isomer shifts missed 16 measured ones by 0.5 mm/s on average, and its quadrupole couplings missed 83 measured ones of various elements, three of them Sb's, by 10% in the median."}, "notes": ["The parameters are for atoms at rest. Velocities are for the γ ray of 37.13 keV. The coupling is eQVzz, for the ground level's tabulated quadrupole moment Q of −543 mb (Stone, IAEA, INDC(NDS)-0833, 2021). A site's number counts its element's sites in the structure's order.", "The isomer shift is against InSb, from the density at the nucleus by a straight line that is fitted to the measured shifts of 16 sites. In our tests that line put InSb itself at +0.47 mm/s, and not at zero. How well it ranks similar crystals hasn't been tested.", "Spin–orbit coupling is left out, which can move the gradients at and beside In and Sb. In our tests it moved some heavy elements' by next to nothing, and Bi's in Bi₂Se₃ by over half.", "The remaining notes are on the crystal's structure and ground state.", "The gap in r²SCAN+rVV10 is typically 20 to 30% too narrow, by our tests."], "values": {"sites": {"Sb1": {"isomer_shift_mm_per_s": -3.17, "quadrupole_coupling_mm_per_s": 17.05, "Vzz_1e21_V_per_m2": -38.9, "asymmetry": 0.14, "Vzz_axis": "at 48° to its shortest bond (to O)"}, "Sb2": {"isomer_shift_mm_per_s": -3.27, "quadrupole_coupling_mm_per_s": 18.0, "Vzz_1e21_V_per_m2": -41.1, "asymmetry": 0.52, "Vzz_axis": "at 48° to its shortest bond (to O)"}}, "mean_isomer_shift_mm_per_s": -3.22}, "structure": {"cell": {"a": 6.745, "b": 7.612, "c": 9.24, "alpha": 107.2, "beta": 106.9, "gamma": 101.85}, "sites": [["In", "2i", 0.0827, 0.3017, 0.4738], ["In", "2i", 0.365, 0.7792, 0.3544], ["Sb", "2i", 0.2111, 0.2386, 0.8139], ["Sb", "2i", 0.4273, 0.8403, 0.7758], ["O", "2i", 0.056, 0.7834, 0.3572], ["O", "2i", 0.1691, 0.953, 0.7379], ["O", "2i", 0.1941, 0.6074, 0.6158], ["O", "2i", 0.3376, 0.2681, 0.6507], ["O", "2i", 0.4842, 0.0837, 0.3865], ["Cl", "2i", 0.2574, 0.3942, 0.2871], ["Cl", "2i", 0.2456, 0.7117, 0.0518]], "relaxed_in": "r²SCAN+rVV10", "starting_structure": "a guess, made by putting other elements into another crystal's structure, and relaxing or resizing it with learned potentials"}, "ground_state": {"method": "r²SCAN+rVV10", "program": "dft", "energy_above_hull_meV_per_atom": 1, "magnetic_order": "none"}, "notes_on_the_results": {"notes": ["By Löwdin's projections, Sb1's valence shell holds 1.66 s and 1.89 p electrons, of which the p orbital along the axis of Vzz holds 0.87 electrons, and the two across it 0.51 each on average; Sb2's valence shell holds 1.65 s and 1.93 p electrons, of which the p orbital along the axis of Vzz holds 0.88 electrons, and the two across it 0.53 each on average. These counts move charge from anions to cations, so they compare only between sites with like neighbours, and to about 0.03 electron. In our tests such counts followed large changes of a gradient, but not always those of about 10%. In a few test crystals an s electron was worth about −19 mm/s of shift, and a p electron +1."]}, "run_times": {"this_property": ["r²SCAN+rVV10 single point with electric field gradients (22 atoms, 112 k-points): 27 s on 16 vCPUs (Intel Xeon).", "r²SCAN+rVV10 single point (22 atoms, 112 k-points): 42 s on 16 vCPUs (Intel Xeon).", "Together these used 18 vCPU-minutes."]}}